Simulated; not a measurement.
{"formula": "Rb2FeSbF6", "space_group": "I4/mmm", "property": "altermagnetism and spin splitting", "method": {"name": "r²SCAN+U (U = 2.5 eV on Fe)", "program": "dft", "known_error": "Its classing of a given order agreed with a second analysis for all 137 antiferromagnets in our tests, so it is as sure as the calculated order and structure."}, "notes": ["The values leave out spin–orbit coupling.", "The remaining notes are on the crystal's structure and ground state.", "In our tests on five chlorides and bromides, the gap in r²SCAN with a U was up to 1.5 eV too narrow. We have tested no fluoride, whose gap may be several eV too narrow.", "r²SCAN+U can choose the wrong magnetic order, or give one to a crystal that really has none."], "structure": {"cell": {"a": 6.085, "c": 10.063}, "sites": [["Rb", "4d", 0, 0.5, 0.25], ["Fe", "2a", 0, 0, 0], ["Sb", "2b", 0, 0, 0.5], ["F", "4e", 0, 0, 0.1939], ["F", "8h", 0.247, 0.247, 0]], "relaxed_in": "r²SCAN+U (U = 2.5 eV on Fe)", "starting_structure": "a calculated one from the Alexandria database"}, "values": {"is_altermagnet": false, "largest_spin_moment_within_a_sphere_μB": 3.38}, "ground_state": {"method": "r²SCAN+U", "program": "dft", "energy_above_hull_meV_per_atom": 215, "magnetic_order": "antiferromagnetic"}, "notes_on_the_results": {"notes": ["In the calculated order, spins are opposed in all of the Fe–Fe pairs at 6.08 Å and in half at 6.62 Å. The real crystal's pattern can be another.", "It isn't an altermagnet, since a translation takes one spin's atoms to the other's, which makes the two spins' bands the same at every k-point. None of the orders that were searched is one."]}}